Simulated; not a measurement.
{"formula": "Mg4Pt7Ga6", "space_group": "Im-3m", "property": "electric field gradients and quadrupole couplings", "method": {"name": "r²SCAN", "program": "dft", "known_error": "These runs use's own PAW data, which differ from the ground state's."}, "notes": ["The gradients are for atoms at rest. Vzz is the tensor's principal value of largest size. A coupling is the size of eQVzz/h, for the isotope's tabulated quadrupole moment Q (Stone, IAEA, INDC(NDS)-0833, 2021). A site's number counts its element's sites in the structure's order.", "Spin–orbit coupling is left out, which can move the gradients at and beside Pt. In our tests it moved some heavy elements' by next to nothing, and Bi's in Bi₂Se₃ by over half."], "caution": "Some of these results are doubtful; see the notes after them.", "structure": {"cell": {"a": 8.188}, "sites": [["Mg", "8c", 0.25, 0.25, 0.25], ["Pt", "2a", 0, 0, 0], ["Pt", "12d", 0.25, 0, 0.5], ["Ga", "12e", 0.3094, 0, 0]], "relaxed_in": "r²SCAN", "starting_structure": "a calculated one from the Alexandria database"}, "values": {"sites": {"Mg": {"Vzz_1e21_V_per_m2": 2.51, "asymmetry": 0.0, "isotope": "25Mg", "quadrupole_coupling_size_MHz": 12.1, "highest_NQR_line_MHz": 3.62}, "Pt1": {"Vzz_1e21_V_per_m2": 0.0}, "Pt2": {"Vzz_1e21_V_per_m2": -3.83, "asymmetry": 0.0, "Vzz_axis": "along ⟨100⟩"}, "Ga": {"Vzz_1e21_V_per_m2": -4.57, "asymmetry": 0.0, "isotope": "69Ga", "quadrupole_coupling_size_MHz": 18.9, "highest_NQR_line_MHz": 9.44}}}, "ground_state": {"method": "r²SCAN", "program": "dft", "energy_above_hull_meV_per_atom": 3, "magnetic_order": "none"}, "notes_on_the_results": {"notes": ["At Pt2, a coarser mesh of k-points changes the gradient by 8%.", "By Löwdin's projections in the DFT code, Pt2's d orbitals hold 9.14 electrons, and dxy + dx²−y² − (dxz + dyz)/2 − dz² is +0.14, with z along the axis of Vzz. These counts move charge from anions to cations, so they compare only between sites with like neighbours, and to about 0.03 electron. A positive imbalance makes Vzz more positive, but uneven p orbitals, which aren't counted, often outweigh it.", "The gradient at Pt2 is what is left of large parts that cancel.", "At Mg and Ga, a coarser mesh of k-points may change the gradient by up to a quarter, or by 0.04 × 10²¹ V/m² where it is small.", "We haven't compared a gradient at Pt2 with measurement, so the known error doesn't cover it."]}, "run_times": {"this_property": ["r²SCAN single point with electric field gradients (17 atoms, 9×9×9 k-mesh): 82 s on 4 vCPUs (Intel Xeon).", "r²SCAN single point with electric field gradients on a coarser k-mesh as a check (17 atoms, 7×7×7 k-mesh): 27 s on 4 vCPUs (Intel Xeon).", "r²SCAN single point (17 atoms, 7×7×7 k-mesh): 29 s on 4 vCPUs (Intel Xeon).", "Together these used 9.2 vCPU-minutes."]}}